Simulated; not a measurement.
{"formula": "V6MoMn5", "space_group": "Immm", "property": "orbital make-up of the electronic states", "method": {"name": "r²SCAN, with Löwdin's projections of the states", "program": "our DFT code", "known_error": "In our tests on 61 crystals, our DFT code and VASP agreed within 0.05 eV on a centre and 1 point on a share nine times in ten, but another choice of orbitals often changes a share by 10 to 60% of itself, and typically moves a centre by 0.1 eV, or by 0.3 for an early metal's d and 0.7 for a metal's p."}, "notes": ["Our DFT code projects the states on free atoms' orbitals, made orthogonal by Löwdin's method, and our own script averages over energy, so counts and shares are approximate.", "A shell's centre is the mean energy of the middle 80% of its filled states, over all its element's atoms, and its marks are the means around their 10% and 90% points. Its count includes its share of the bonds, so a formally empty shell has one too.", "Energies are from the Fermi level, and states are counted down to −12 eV, or −17 for V 3d and Mo 4d. A shell may have gaps between its marks, so its centre is a mean and needn't be a level. Weight in a distant band can pull a mark far out, and the centre too.", "Densities of states are of both spins, and are converged to about 5%, except beside narrow peaks and in dips. Those at the Fermi level are averaged over about 0.1 eV, so beside a steep edge they take in its tail.", "The rest of the states lies in shells that aren't named, such as most elements' outer s, or in no orbital, as between the atoms. Most metals' empty p shells aren't projected on, so their neighbours' counts and shares take in part of that weight.", "The remaining notes are on the crystal's structure and ground state.", "r²SCAN can give a metal moments that are too large, or that the real one lacks, and can choose the wrong order.", "r²SCAN's large moments on V made several metals' volumes over 5% too large in our tests."], "caution": "The crystal's structure or ground state is in some doubt; see the notes after the results.", "structure": {"cell": {"a": 4.221, "b": 6.003, "c": 12.663}, "sites": [["V", "4g", 0, 0.2521, 0], ["V", "8l", 0, 0.2488, 0.3325], ["Mo", "2b", 0, 0.5, 0.5], ["Mn", "2c", 0.5, 0.5, 0], ["Mn", "4i", 0, 0, 0.1695], ["Mn", "4j", 0.5, 0, 0.3335]], "relaxed_in": "r²SCAN", "starting_structure": "a calculated one from the Alexandria database"}, "values": {"filled_shells": {"V 3d": {"electrons_per_atom": 3.9, "centre_eV": -1.92, "lower_mark_eV": -3.7, "upper_mark_eV": -0.6}, "Mo 4d": {"electrons_per_atom": 5.6, "centre_eV": -2.26, "lower_mark_eV": -4.0, "upper_mark_eV": -1.0}, "Mn 3d": {"electrons_per_atom": 5.8, "centre_eV": -2.43, "lower_mark_eV": -3.7, "upper_mark_eV": -1.0}}, "states_at_the_fermi_level_per_eV_per_atom": 0.48, "mean_states_per_eV_per_atom_in_ranges_from_the_fermi_level": {"−1.5 to 0 eV": 1.11, "−0.3 to 0 eV": 0.44, "0 to 0.3 eV": 0.5, "0 to 1.5 eV": 0.77}, "shares_at_the_fermi_level_percent": {"V 3d": 54, "Mn 3d": 24, "Mo 4d": 3, "the rest": 19}, "states_at_the_fermi_level_per_eV_per_atom_of_its_element": {"V 3d": 0.52, "Mo 4d": 0.16, "Mn 3d": 0.27}}, "ground_state": {"method": "r²SCAN", "program": "our DFT code", "energy_above_hull_meV_per_atom": 15, "magnetic_order": "ferrimagnetic"}, "notes_on_the_results": {"notes": ["Within 1.5 eV of the Fermi level the density of states, per eV and atom and averaged over about 0.1 eV, is highest (1.71) at the upper end of that range. Within 1.5 eV of the Fermi level it is lowest (0.43) at +0.35 eV.", "The remaining notes are on the crystal's structure and ground state.", "A non-collinear magnetic order, of which none was calculated, is likely to be lower."]}, "run_times": {"this_property": ["Our DFT code, r²SCAN single point with density of states (12 atoms, 9×9×9 k-mesh, 16×16×16 k-mesh for the density of states, spin-polarised): 3.6 min on 16 vCPUs (AMD EPYC)."]}}